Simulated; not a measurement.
{"title": "the first reaction of H• near the Ge–Si dimer bond of (*Si)₂(*SiF)GeF, on Si₀.₅Ge₀.₅(100)-(2×1), with one F on each dimer atom, at site 3", "sort": "an etchant's first reaction at a bond", "process": "chemical etching, by neutral molecules or atoms in a vacuum, with no ions, light or solvent", "equation": "the surface + H(g) → H (on its neighbour Si53), with the surface's Ge45–Si53 parted", "notation": "A star marks an atom that is bound to the rest of the solid, a dot a dangling bond, and (g) one molecule or atom in the gas.", "surface": "Si₀.₅Ge₀.₅(100)-(2×1), with one F on each dimer atom. It was made from the H-ended face, with F in place of each H.", "molecules": ["H, hydrogen atom"], "method": {"slab": "The slab was cut from the bulk crystal, with 7 atomic layers and an H-capped back. The lowest 2 layers and their H are held. For this record DFT relaxed all but the 32 held atoms of the slab's 80 (Ge₂₈Si₂₈H₁₆F₈), in a periodic cell of 11.07 by 11.07 Å at 90° (1.22 nm²) that is 25 Å high.", "dft": "Plane-wave PAW DFT, with a cutoff of 570 eV (around which the plane waves fade out), a 2×2 mesh of k-points shifted from Γ by 0.5 and 0.5 of a step, Gaussian smearing of 0.01 eV and a dipole correction. Each gas is one molecule in a box, at the same cutoff. Structures were converged on r²SCAN+rVV10's own forces, to 0.03 eV/Å unless a doubt says otherwise, by our optimiser, in which a learned potential only chooses the next point. Each energy is then a single point with a search for lower electronic states, magnetic ones included. The values in HSE06-D3(BJ), rev-vdW-DF2 and RPBE are such single points on r²SCAN+rVV10's structures, and not those methods' own minima or saddles. RPBE has no dispersion term, so can put a state that dispersion binds, as it does a large adsorbed molecule, far too high.", "search": "Paths were searched with the potential PET-MAD (PET-MAD-S 1.6, learned from r²SCAN without spin), with D3(BJ) added. From 2 choices of reacting atoms it relaxed 80 poses with the bonds half made, tried to climb from 4 of them to saddles, and drove the bonds from 10 other starts, and found 4 paths, repeats included. The choices were of these sorts: at the reacting atom; at its neighbour. One of the lowest paths was then tried in DFT. A lower path, or another reaction altogether, may exist. Any barrier between the gas and the path's start wasn't searched for in DFT. Beside those counts, a second search from 26 new starts, with another learned potential, offered DFT no further path. Paths that begin after some other reaction were refused.", "clusters": "A value “on a cluster” is the slab's in HSE06-D3(BJ), plus the named method's less HSE06-D3(BJ)'s on H16FGe4Si5, which is cut from each structure around the reacting atoms, with H on its 15 cut bonds. A gas is its own cluster. Those runs are the DFT code's, all-electron and scalar-relativistic, with the functionals in x2c-TZVPPall with added diffuse functions, and with no counterpoise correction. Whatever the cluster leaves out, such as most of a molecule's binding by dispersion, stays the hybrid's. As a test of the cut, the change from r²SCAN+rVV10 to HSE06-D3(BJ) in the reaction energy differs by 0.02 eV between cluster and slab, or 2% of that value.", "zero_point_terms": "They are harmonic, from the vibrations of 6 atoms at and around the reacting bonds, with all the others held.", "warnings": "The optimiser's points go through the program's interface for dynamics, which can warn of a trajectory's energy whenever the search jumps to an unrelated structure. A real change of electronic state at a given structure shows against its single point, and is then listed as a doubt."}, "known_errors": ["For five abstractions of H from silanes and germane by H or Br atoms in the gas, whose measured activation energies are 0.03 to 0.22 eV, r²SCAN+rVV10 and HSE06-D3(BJ) gave no barrier, and CCSD(T) on r²SCAN+rVV10's paths was 67% too low, so all missed our mark. The highest step of one atom's removal didn't predict the measured activation energies of eight whole etches of Si and SiO₂, and missed our mark. Three of those, all by halogens or their atoms, had a stage for which no path to a stable product was found, and the other five were off by 0.8 eV on average (about 80%).", "In a random 44 steps with a whole barrier, a harder search from another seed moved that by a mean 0.04 eV (3%), and lowered no highest saddle by over 0.05 eV, but in two it found only a barrier 0.3 or 0.5 eV (5 or 48%) higher. Of eight with a partial or stray path, it lowered one by 1.05 eV (75% of those barriers' mean). Of 11 with no barrier, it gave a saddle in one. ", "Energies are electronic ones, extrapolated to no smearing, with no zero-point, thermal or entropy terms and no spin–orbit coupling. They hold for this slab and coverage, and the slab's size wasn't varied for this case.", "Only this bond was searched, so the etchant may react more easily at another. "], "doubts": ["Semilocal DFT spreads an unpaired electron too widely, which usually lowers a radical's barriers, and can remove them.", "The alloy is one random arrangement, with each layer half Ge and every dimer Si–Ge, whereas Ge gathers at a real face.", "Some of these results are doubtful; see the notes after them."], "reacting_bonds": {"mechanism_searched": "A search for the cleavage of just this bond found no path from the whole etchant and surface. So this one asked only for the radical's binding to either of its atoms, and the equation tells what followed. A further try then did find a path for that cleavage, which has a record of its own.", "how_the_search_began": "at its neighbour", "bonds_to_form": ["Si53–H81"]}, "outcome": "No barrier was found along this path. DFT followed it downhill to the reacted state. It starts 0.06 eV below the reactants apart, with the gas's nearest atom 2.7 Å from one of the surface's.", "values": [{"quantity": "barrier from the path's start to its end", "definition": "No saddle was found, in r²SCAN+rVV10. The other methods didn't test that.", "eV": {"r²SCAN+rVV10": 0.0}}, {"quantity": "reaction energy", "definition": "The energy of the path's end less that of the reactants apart. It's negative where the step releases energy. The product is the minimum in which this path ends, and may not be the lowest.", "eV": {"r²SCAN+rVV10": -1.33, "HSE06-D3(BJ)": -1.2, "ωB97M-V on a cluster": -1.33}, "zero_point_term_to_add_eV": {"r²SCAN+rVV10": 0.2}}], "states": {"about": "All of these are r²SCAN+rVV10's, unless a key names another method. An atom's number is its place in the cell, and a bonded neighbour is any atom within about 1.3 times the sum of the covalent radii, which at a saddle can be a mere contact. Energies count from the surface before the step, with any arriving gas far away. Stiff vibrations are the harmonic ones above 1300 cm⁻¹, of the atoms around the reacting bonds alone. Bader's charges are left out where their basins were doubtful, and on a slab with covalent bonds between like atoms, where their signs can mislead. Löwdin's are on another scale, and are too positive by the electrons that their orbitals miss, as their mean shows. Atoms' moments are Hirshfeld's. A slab's gap and edges are those of the whole thin slab at its k-points, surface states and underside included, so they aren't the material's own. Those points omit Γ, so they can overstate even the slab's gap, and serve only to compare states. The dipole is the whole cell's, and is positive where its positive end is on top.", "in_order": [{"state": "the surface before the step", "is": "a minimum", "bonded_neighbours_Å": {"Si53": "F77 1.59, Ge46 2.38, Ge45 2.39, Ge50 2.46"}, "loewdin_charges_e": {"Si53": 0.78, "mean of all atoms": 0.04}, "gap_eV": {"r²SCAN+rVV10": 1.4, "HSE06-D3(BJ)": 1.82}, "band_edges_from_the_vacuum_eV": {"r²SCAN+rVV10": {"highest_filled": -7.02, "lowest_empty": -5.61}, "HSE06-D3(BJ)": {"highest_filled": -7.36, "lowest_empty": -5.54}}, "dipole_e_Å": -1.38}, {"state": "the arriving gas", "is": "an atom of H", "bonded_neighbours_Å": {"H81": "none"}, "loewdin_charges_e": {"H81": 0.0, "mean of all atoms": 0.0}, "moments_muB": {"molecule": 1.0, "H81": 1.0}}, {"state": "the path's start", "is": "no minimum, but the point from which DFT's free relaxation began, as the potential's search placed it", "energy_eV": -0.06, "lengths_Å": {"Si53–H81": 3.57}}, {"state": "the path's end", "is": "a minimum", "energy_eV": -1.33, "lengths_Å": {"Si53–H81": 1.49}, "stiff_vibrations_per_cm": [2201], "bonded_neighbours_Å": {"Si53": "H81 1.49, F77 1.60, Ge46 2.43, Ge50 2.44", "H81": "Si53 1.49"}, "loewdin_charges_e": {"Si53": 0.83, "H81": -0.05, "mean of all atoms": 0.04}, "moments_muB": {"cell": 1.0, "Ge45": 0.45}, "gap_eV": {"r²SCAN+rVV10": 0.5, "HSE06-D3(BJ)": 0.83}, "dipole_e_Å": -1.26, "other_bonds_since_the_reactants": "Ge45–Si53 parted"}]}, "structures": {"about": "Positions in Å of the reacting groups and the atoms that hold them, with the vacuum along +z. The minima and saddles are r²SCAN+rVV10's. The slab is periodic in its plane, so two bonded atoms may be printed a cell apart.", "the path's start": "Ge45 9.66 4.22 13.85; Ge46 12.37 6.94 13.95; Ge50 8.81 7.76 15.09; Si53 10.54 6.01 15.15; F77 10.88 5.55 16.63; H81 11.21 7.67 18.24", "the path's end": "Ge45 9.68 4.19 13.77; Ge46 12.28 6.93 14.02; Ge50 8.73 7.90 15.14; Si53 10.71 6.66 15.85; F77 10.47 5.20 16.46; H81 11.26 7.47 16.95"}, "notes_on_the_results": {"doubts": ["By the path's end, Ge45–Si53 parted too. The search didn't ask for that, and the energies include it.", "The program warned of the electronic state or energy of the path's end (changed spin)."]}, "run_times": ["r²SCAN+rVV10 relaxation, with the learned potential PET-MAD choosing the steps, 4 runs (80 to 81 atoms): 42 to 451 s each on 16 vCPUs (AMD EPYC, Intel Xeon).", "r²SCAN+rVV10 single point, with a search for lower electronic states, 8 runs (80 to 81 atoms): 64 to 604 s each on 16 vCPUs (AMD EPYC, Intel Xeon).", "search for the step's paths with the learned potential PET-MAD and D3(BJ), 2 runs (81 atoms): 653 to 3,016 s each on 16 vCPUs (AMD EPYC).", "starts for a second search with the learned potential PET-MAD and D3(BJ), 2 runs (81 atoms): 76 to 180 s each on 8 vCPUs (AMD EPYC).", "searches for saddles and their ends with a learned potential, and not DFT, 2 runs (81 atoms): 49 to 83 s each on one shared H100.", "search for the lowest product with the learned potential PET-MAD and D3(BJ) (81 atoms): 136 s on 16 vCPUs (AMD EPYC).", "r²SCAN+rVV10 relaxation of a molecule in the DFT code, with the learned potential PET-MAD choosing the steps (1 atoms): 28 s on 8 vCPUs (AMD EPYC).", "r²SCAN+rVV10 single point of a molecule in the DFT code, with a search for lower electronic states (1 atoms): 33 s on 8 vCPUs (AMD EPYC).", "r²SCAN+rVV10 search for saddles and their ends in the DFT code, with the learned potential PET-MAD choosing the steps (81 atoms): 717 s on 16 vCPUs (AMD EPYC).", "rev-vdW-DF2 single point of a molecule in the DFT code, with a search for lower electronic states (1 atoms): 14 s on 8 vCPUs (AMD EPYC).", "RPBE single point of a molecule in the DFT code, with a search for lower electronic states (1 atoms): 9 s on 8 vCPUs (AMD EPYC).", "HSE06-D3(BJ) single point of a molecule in the DFT code, with a search for lower electronic states (1 atoms): 10 s on 8 vCPUs (AMD EPYC).", "rev-vdW-DF2 single point, with a search for lower electronic states, 3 runs (80 to 81 atoms): 61 to 281 s each on 16 vCPUs (AMD EPYC, Intel Xeon).", "RPBE single point, with a search for lower electronic states, 3 runs (80 to 81 atoms): 67 to 181 s each on 16 vCPUs (AMD EPYC, Intel Xeon).", "HSE06-D3(BJ) single point, with a search for lower electronic states, 2 runs (80 to 81 atoms): 24 to 27 s each on one H200.", "r²SCAN+rVV10 force constants by finite differences in the DFT code, 4 runs (80 to 81 atoms): 299 to 1,126 s each on 16 vCPUs (AMD EPYC).", "r²SCAN+rVV10 force constants by finite differences in the DFT code (1 atoms): 32 s on 8 vCPUs (AMD EPYC).", "single points of a molecule or a capped cluster in HSE06-D3(BJ), ωB97M-V, r²SCAN+rVV10, in a triple-zeta basis, in the DFT code, 5 runs (1 to 26 atoms): 4 to 131 s each on 8 vCPUs (AMD EPYC, Intel Xeon).", "search for open lines to the bond with the learned potential PET-MAD and D3(BJ) (81 atoms): 281 s on 16 vCPUs (AMD EPYC).", "r²SCAN+rVV10 search for a direct attack in the DFT code, with the learned potential PET-MAD choosing the steps, 5 runs (81 atoms): 840 to 3,260 s each on 16 vCPUs (AMD EPYC, Intel Xeon).", "first guesses at the step's saddles with the learned potential PET-MAD and D3(BJ) (81 atoms): 161 s on 16 vCPUs (AMD EPYC).", "relaxations with a learned potential, and not DFT (81 atoms): 29 s on one shared H100.", "checks of the proposed structures with the learned potential PET-MAD and D3(BJ) (81 atoms): 29 s on 8 vCPUs (AMD EPYC).", "search for an intact product with the learned potential PET-MAD and D3(BJ) (81 atoms): 341 s on 16 vCPUs (AMD EPYC).", "HSE06-D3(BJ) single point, with a search for lower electronic states (81 atoms): 899 s on 16 vCPUs (Intel Xeon)."]}